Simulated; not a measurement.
{"formula": "YW2Fe10", "space_group": "Immm", "property": "orbital make-up of the electronic states", "method": {"name": "r²SCAN, with Löwdin's projections of the states", "program": "our DFT code", "known_error": "In our tests on 61 crystals, our DFT code and VASP agreed within 0.05 eV on a centre and 1 point on a share nine times in ten, but another choice of orbitals often changes a share by 10 to 60% of itself, and typically moves a centre by 0.1 eV, or by 0.3 for an early metal's d and 0.7 for a metal's p."}, "notes": ["Our DFT code projects the states on free atoms' orbitals, made orthogonal by Löwdin's method, and our own script averages over energy, so counts and shares are approximate.", "A shell's centre is the mean energy of the middle 80% of its filled states, over all its element's atoms, and its marks are the means around their 10% and 90% points. Its count includes its share of the bonds, so a formally empty shell has one too.", "Energies are from the Fermi level, and states are counted down to −12 eV, or −17 for Y 4d and W 5d. A shell may have gaps between its marks, so its centre is a mean and needn't be a level. Weight in a distant band can pull a mark far out, and the centre too.", "Densities of states are of both spins, and are converged to about 5%, except beside narrow peaks and in dips. Those at the Fermi level are averaged over about 0.1 eV, so beside a steep edge they take in its tail.", "The rest of the states lies in shells that aren't named, such as most elements' outer s, or in no orbital, as between the atoms. Most metals' empty p shells aren't projected on, so their neighbours' counts and shares take in part of that weight.", "The d shell of Y is wide enough to take in part of the neighbours' states, so its weight in the filled states and at the Fermi level can be too high.", "These states are calculated without spin–orbit coupling, which would split W 5d.", "The remaining notes are on the crystal's structure and ground state.", "r²SCAN puts the magnetic metals Cr, Fe and Co too low in energy beside many of their compounds, so one that has been made can seem unstable, most of all where that element is among its competing phases.", "r²SCAN can give a metal moments that are too large, or that the real one lacks, and can choose the wrong order."], "values": {"filled_shells": {"Y 4d": {"electrons_per_atom": 2.3, "centre_eV": -2.4, "lower_mark_eV": -4.9, "upper_mark_eV": -0.6}, "W 5d": {"electrons_per_atom": 5.1, "centre_eV": -2.76, "lower_mark_eV": -4.8, "upper_mark_eV": -0.7}, "Fe 3d": {"electrons_per_atom": 6.7, "centre_eV": -2.59, "lower_mark_eV": -4.5, "upper_mark_eV": -0.9}}, "states_at_the_fermi_level_per_eV_per_atom": 0.51, "mean_states_per_eV_per_atom_in_ranges_from_the_fermi_level": {"−1.5 to 0 eV": 1.2, "−0.3 to 0 eV": 0.59, "0 to 0.3 eV": 0.57, "0 to 1.5 eV": 0.81}, "shares_at_the_fermi_level_percent": {"Fe 3d": 57, "W 5d": 17, "Y 4d": 5, "the rest": 20}, "states_at_the_fermi_level_per_eV_per_atom_of_its_element": {"Y 4d": 0.37, "W 5d": 0.58, "Fe 3d": 0.38}}, "structure": {"cell": {"a": 4.804, "b": 8.665, "c": 8.541}, "sites": [["Y", "2a", 0, 0, 0], ["W", "4g", 0, 0.3579, 0], ["Fe", "4h", 0, 0.2712, 0.5], ["Fe", "4i", 0, 0, 0.3567], ["Fe", "4j", 0.5, 0, 0.2108], ["Fe", "8k", 0.25, 0.25, 0.25]], "relaxed_in": "r²SCAN", "starting_structure": "a calculated one from the Materials Project"}, "ground_state": {"method": "r²SCAN", "program": "our DFT code", "energy_above_hull_meV_per_atom": 84, "magnetic_order": "ferromagnetic"}, "notes_on_the_results": {"notes": ["Within 1.5 eV of the Fermi level the density of states, per eV and atom and averaged over about 0.1 eV, is highest (1.94) at −1.40 eV. Within 1.5 eV of the Fermi level it is lowest (0.50) at −0.05 eV."]}, "run_times": {"this_property": ["Our DFT code, r²SCAN single point with density of states (13 atoms, 9×9×9 k-mesh, 16×16×16 k-mesh for the density of states, spin-polarised): 2.6 min on 16 vCPUs (AMD EPYC)."]}}